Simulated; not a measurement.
{"material": "amorphous Si₅₇Mg₄₃ oxide", "nominal_atomic_percent": {"Mg": 16.73, "O": 61.09, "Si": 22.18}, "how_its_cells_were_made": "The learned potential PET-MAD-S 1.6 cooled 6 melts of about 99 atoms (starting temperature 3700 to 4200 K) at 81 to 93 K/ps, with its pressure corrected to DFT's, to 45% of their starting temperature, and then to 300 K in a few ps. VASP, in r²SCAN+rVV10 without spin, then relaxed each glass's atoms and volume at 0 K. Springs kept the hot anions from pairing. So fast a quench leaves more disorder than a real glass has, and the composition may really crystallise or unmix.", "cell": "Number 4 of 6. One cell's values scatter about the glass's.", "atoms_in_the_cell": {"Mg": 17, "O": 61, "Si": 22}, "structure": {"method": "A learned potential's quench, last relaxed in r²SCAN+rVV10 by our DFT code.", "cubic_cell_side_angstrom": 10.718, "positions_angstrom": {"Mg": [[7.95, 4.73, 4.4], [10.69, 3.71, 4.7], [4.8, 7.9, 9.39], [7.74, 7.75, 0.45], [4.67, 6.01, 0.76], [6.56, 7.54, 5.75], [6.68, 10.37, 7.09], [10.15, 6.79, 6.14], [2.82, 4.58, 5.46], [8.81, 1.69, 3.08], [4.33, 2.08, 6.88], [10.49, 9.45, 4.03], [1.0, 6.85, 3.15], [8.43, 4.96, 7.34], [3.75, 4.36, 9.03], [2.78, 7.51, 6.37], [5.88, 2.3, 3.87]], "O": [[1.46, 3.58, 0.93], [1.81, 2.96, 4.98], [1.36, 1.43, 9.43], [6.51, 8.73, 8.33], [9.59, 2.08, 4.8], [1.26, 3.75, 8.29], [10.01, 10.36, 0.05], [3.3, 7.4, 0.1], [6.58, 3.49, 5.31], [10.09, 1.97, 1.2], [0.77, 8.19, 10.16], [5.14, 5.83, 9.39], [3.76, 9.57, 1.97], [8.44, 7.56, 6.97], [0.95, 8.25, 6.34], [4.49, 7.57, 5.28], [7.5, 6.66, 4.13], [1.48, 8.85, 3.14], [7.15, 0.79, 3.67], [1.5, 0.04, 1.28], [7.57, 6.63, 9.48], [4.82, 0.22, 7.25], [9.76, 2.67, 9.35], [3.79, 4.36, 0.4], [10.68, 1.86, 7.12], [9.45, 4.91, 5.64], [3.69, 2.4, 8.72], [6.17, 9.22, 2.79], [3.33, 1.75, 0.51], [8.25, 0.7, 6.79], [2.25, 10.48, 6.94], [1.12, 6.23, 1.14], [8.88, 8.57, 9.54], [7.78, 2.72, 0.38], [10.13, 7.39, 4.2], [0.04, 9.86, 8.27], [9.83, 4.49, 0.56], [4.23, 1.97, 4.91], [5.64, 3.0, 2.07], [7.28, 4.16, 8.72], [2.4, 0.55, 3.65], [4.34, 4.12, 6.84], [3.4, 10.53, 9.39], [6.47, 9.48, 5.41], [10.02, 0.11, 2.74], [3.68, 8.46, 7.87], [10.22, 5.83, 8.01], [4.6, 7.04, 2.59], [2.55, 6.22, 4.17], [6.53, 5.75, 6.57], [1.9, 5.92, 9.31], [8.86, 7.39, 1.88], [1.87, 5.72, 6.74], [4.77, 5.11, 4.53], [6.64, 5.04, 0.61], [8.03, 3.65, 2.76], [8.46, 9.14, 3.86], [0.26, 4.81, 3.04], [3.11, 3.01, 2.79], [10.55, 10.49, 5.73], [5.74, 8.06, 0.55]], "Si": [[2.31, 10.08, 2.53], [7.02, 9.94, 3.98], [9.6, 1.15, 6.12], [9.35, 2.98, 0.14], [5.01, 8.55, 1.94], [1.0, 5.34, 8.06], [1.8, 6.99, 10.54], [2.84, 2.06, 4.09], [6.66, 5.26, 9.64], [3.59, 10.07, 7.82], [0.41, 2.39, 8.55], [5.61, 4.61, 5.92], [0.46, 4.72, 1.46], [8.66, 7.53, 3.44], [7.88, 7.89, 8.42], [10.37, 9.24, 9.69], [3.04, 3.19, 1.2], [6.97, 3.61, 1.5], [10.64, 0.42, 1.32], [0.79, 9.76, 6.85], [2.97, 1.35, 9.71], [4.12, 6.57, 4.1]]}}, "density": {"method": "The volume that VASP's r²SCAN+rVV10 gave after the learned potential's quench.", "known_error": "It was 4% from the measured density (root mean square) in 45 oxide glasses and dense films.", "g_per_cm3": 2.71}, "thermal_conductivity": {"method": "Calculated by the harmonic theory of Allen and Feldman, in r²SCAN+rVV10 without spin, by our plane-wave PAW DFT code. That relaxed the cell's atoms again at its volume, to 0.003 eV/Å, and found its force constants by perturbation theory, at 500 eV and Γ. They were interpolated to 4×4×4 wavevectors, with the long-ranged forces of the Born charges. A mode's diffusivity sums its couplings to the others by the heat flux, and we gave that sum's delta function a Gaussian's standard deviation of 1.4 meV, which is four spacings of the lower half of the modes. The modes have Bose–Einstein statistics, and the structure is frozen at every temperature. Anharmonicity, the long free paths of sound waves, any electrons' heat and a film's interfaces are left out.", "known_error": "It usually reads low, and it failed its check on films. For about 55 bulk oxide glasses at room temperature, it gave a median 0.8 of the measured value, and 0.65 to 1.1 for eight in ten. About a quarter of those were measured as diffusivities, which we multiplied by our own heat capacities. For 19 oxide and nitride films the median was 0.8 too, but that range was 0.5 to 1.6, and it predicted the changes between one laboratory's films no better than assuming none. In–Zn and In–Ga–Zn oxides read 0.45 to 0.75, and no oxide of Hf or Zr could be checked. Other temperatures are nearly unchecked, and the cold values can be much lower still, as Si₃N₄'s was at 100 K.", "at_300_k_w_per_m_k": 1.09, "along_x_y_and_z_at_300_k_w_per_m_k": [1.09, 1.12, 1.08], "by_temperature_w_per_m_k": {"100 K": 0.512, "150 K": 0.745, "200 K": 0.906, "250 K": 1.02, "300 K": 1.09, "400 K": 1.2, "500 K": 1.26, "600 K": 1.29}}, "dielectric_response": {"method": "Perturbation theory in r²SCAN+rVV10 by our DFT code, on a shifted 2×2×2 mesh, with the ions' part from the harmonic modes at Γ. One soft mode can dominate that part in a cell.", "known_error": "These weren't themselves checked against measurements. In 356 oxide cells both constants were a median 2% above those of a method in VASP, whose static constant erred by about 25% against measured oxides. That one was 1.6 to 1.8 times too high for five of nine films with much La or Zr, and only 0.4 to 0.6 of the four highest measured constants, those of Nb₂O₅, SrTa₂O₆, LaLuO₃ and a bismuth borate.", "electronic_dielectric_constant": 2.5, "static_dielectric_constant": 6.18, "mean_born_charges_e": {"Mg": 2.02, "O": -1.69, "Si": 3.11}}, "run_times": ["r²SCAN+rVV10 relaxation, perturbation theory with a field and Allen–Feldman sums in our DFT code (100 atoms): 358 s on 16 vCPUs (AMD EPYC)."]}